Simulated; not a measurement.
{"formula": "Mg3ZnSn3", "space_group": "Cmmm", "property": "Bader charges", "method": {"name": "r²SCAN, with Bader's analysis of the density", "program": "our DFT code", "known_error": "In our tests on over 100 crystals, our DFT code's and VASP's mean charges of an element differed by 0.01 e in the median, and by about 0.3 e at most, in perchlorates, where our DFT code's match a calculation with all the electrons."}, "notes": ["Sites are numbered by element in the order of the structure's list, and are given only where an element's atoms differ by 0.05 e or more.", "A Bader charge is not an oxidation state: in a salt it's usually smaller, and in an alloy it also counts how the atoms share the space.", "Our own script averages the atoms' charges, and gives any maximum of the density on a bond between two like atoms of a non-metal or metalloid to those atoms.", "Electrons between the atoms, as in an electride, count as an atom's unless the density has a maximum there.", "The values leave out spin–orbit coupling.", "The remaining notes are on the crystal's structure and ground state.", "r²SCAN puts grey tin, the reference for Sn, about 0.1 eV per atom too far below white tin, the metal (against the real difference in Mehl et al., arXiv:2010.07168). So a metal's formation energy can be about 0.1 eV too high for each Sn atom, as our fit to measured intermetallics also finds, with a wide scatter. That changes its energy above the hull only where elemental Sn is a competing phase."], "structure": {"cell": {"a": 8.794, "b": 9, "c": 8.261}, "sites": [["Mg", "4k", 0, 0, 0.2156], ["Mg", "8m", 0.25, 0.25, 0.2347], ["Zn", "4i", 0, 0.2593, 0], ["Sn", "4g", 0.2896, 0, 0], ["Sn", "4h", 0.258, 0, 0.5], ["Sn", "4j", 0, 0.249, 0.5]], "relaxed_in": "r²SCAN", "starting_structure": "a calculated one from the Alexandria database"}, "values": {"mean_charges_e": {"Mg": 1.5, "Zn": -1.08, "Sn": -1.14}, "charges_of_unlike_sites_e": {"Sn1": -1.42, "Sn2": -0.92, "Sn3": -1.07}, "mean_basin_volumes_Å3": {"Mg": 7.5, "Zn": 28.5, "Sn": 37.5}}, "ground_state": {"method": "r²SCAN", "program": "our DFT code", "energy_above_hull_meV_per_atom": 151, "magnetic_order": "none"}, "run_times": {"this_property": ["Our DFT code, r²SCAN single point with Bader charges (14 atoms, 256 k-points): 27 s on 16 vCPUs (Intel Xeon)."]}}